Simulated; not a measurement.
{"formula": "La2CuFeO6", "space_group": "P2_1/c", "property": "refractive index and optical absorption", "method": {"name": "r²SCAN+U by independent particles, moved to HSE06's gap, without excitons, local fields, phonons or spin–orbit coupling", "program": "dft", "known_error": "We have no test on magnets, and in our tests on 54 other crystals with direct gaps over 1.2 eV, it missed the refractive index measured below the gap by 3% on average."}, "notes": ["In a magnet one shift for all transitions is crude, and those within an ion's own shell, which colour many such crystals, are missing. r²SCAN+U misplaces the f levels of La, so the transitions from or to them are unreliable.", "The onsets share the error of HSE06's gap. In our tests on 44 magnetic insulators of 3d metals, HSE06 missed the measured gap, mostly an edge of absorption, by 0.7 eV on average, and was usually too wide.", "Coordinates of k are in the reciprocal axes of the conventional cell.", "The remaining notes are on the crystal's structure and ground state.", "r²SCAN+U can choose the wrong magnetic order, or give one to a crystal that really has none."], "caution": "The crystal's structure or ground state is in some doubt; see the notes after the results.", "values": {"refractive_index_at_long_wavelengths": 2.82, "electronic_permittivity": 7.95, "refractive_index_at_589_nm": 3.96, "refractive_index_at_589_nm_by_polarisation": {"perpendicular to the bc plane": 3.83, "along c": 3.81, "along b": 4.23}, "birefringence_at_long_wavelengths": 0.056, "birefringence_at_589_nm": 0.418, "abbe_number": null, "onset_of_direct_absorption_at_1_per_μm_eV": 1.89, "onset_above_band_gap_eV": 0.51, "onset_of_direct_absorption_at_10_per_μm_eV": 1.96, "direct_absorption_at_589_nm_per_μm": 60, "efficiency_of_an_ideal_solar_cell_0.5_μm_thick_by_direct_absorption_percent": 17.1}, "structure": {"cell": {"a": 5.529, "b": 5.503, "c": 9.547, "beta": 125.41}, "sites": [["La", "4e", 0.255, 0.0243, 0.7496], ["Cu", "2a", 0, 0, 0], ["Fe", "2d", 0.5, 0, 0.5], ["O", "4e", 0.1823, 0.0092, 0.251], ["O", "4e", 0.2628, 0.7234, 0.0367], ["O", "4e", 0.3133, 0.2251, 0.0369]], "relaxed_in": "r²SCAN+U (U = 2.5 eV on Fe)", "starting_structure": "a guess, made by putting other elements into another crystal's structure, and relaxing or resizing it with learned potentials"}, "ground_state": {"method": "r²SCAN+U", "program": "dft", "energy_above_hull_meV_per_atom": 0, "magnetic_order": "ferrimagnetic"}, "notes_on_the_results": {"notes": ["Every transition is moved up by 0.87 eV, which makes the least direct gap 1.84 eV, as in HSE06. The band gap in HSE06 is 1.38 eV, and without phonons nothing is absorbed between the two.", "The transition across r²SCAN+U's least direct gap, at the zone-boundary point k = (0.5, 0, −1), is weak: its Kane energy 2|p|²/m is 0.57 eV, as a mean over polarisations. That is summed over the 2 transitions within about 0.03 eV of the lowest. The first transition at that point whose mean Kane energy is 1 eV or more lies 0.10 eV higher.", "The polarisations' onsets lie close together: their spread, from where one reaches 1 per μm to where all do, is 0.03 eV.", "Up to 9 eV, the mean ε₂, smoothed by 0.1 eV, has peaks of 17 at 2.1 eV, 2.9 at 3.8 eV, 5.8 at 4.9 eV and 3.6 at 7.3 eV.", "Light of 589 nm lies above the direct gap, so the index there is the real part of a complex one, which we haven't tested and which can change fast with the wavelength. The mean index doesn't rise from 656 nm to 486, where it is 4.32 and 2.29, so it has no Abbe number.", "Sunlight (AM1.5G) offers 33.8 mA/cm² above the band gap of 1.38 eV, of which a film 500 nm thick on a mirror, with no reflection at its front, absorbs 17.5 by direct transitions. With only the radiative loss of a perfect absorber with that gap, a film's efficiency would be 17.1%. With so indirect a gap a real film also absorbs with a phonon's help, as silicon does, and could be far more efficient.", "The remaining notes are on the crystal's structure and ground state.", "The crystal has moments on Cu, which has no U, and in our tests on such compounds the gap in r²SCAN+U was typically a third of HSE06's."]}, "run_times": {"this_property": ["HSE06 single point with band energies (20 atoms, 32 k-points, bands at 5 k-points, spin-polarised): 83 s on 16 vCPUs (AMD EPYC).", "r²SCAN+U single point with independent-particle optics, 2 runs (20 atoms, 150 k-points, spin-polarised): 55 s (1 k-point for the optics, 84 empty bands) and 37 min (113 empty bands, k·p interpolation between the k-points) on 16 vCPUs (AMD EPYC).", "Together these used 11 vCPU-hours."]}}